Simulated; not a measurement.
{"formula": "CuZrF6", "space_group": "P-1", "property": "electronic permittivity and Born charges", "method": {"name": "HSE06 perturbation theory, with the ions held, on the structure from r²SCAN, in its magnetic order", "program": "dft", "known_error": "In our tests of HSE06 on 15 magnetic insulators, beside four in which it gave no value or didn't finish, the electronic permittivity was typically 6% from the measured one, and no crystal's mean error was much over 10%, except in two compounds of Eu, whose values were 20 and 51% too high."}, "notes": ["The indices and the reflectance, at normal incidence, hold well below the gap and above the vibrations, and the polarisability is by Clausius and Mossotti's relation. A single permittivity is a mean over directions, and the single index and the reflectance follow from the mean electronic permittivity. The principal indices are listed lowest first, and the birefringence is their spread.", "Tensors have x along a and y in the plane of a and b, and a Born tensor is that of the atom at its site's listed position, with a row for each direction of the field. An element's sites are numbered in the structure's order.", "The structure's stability wasn't tested in HSE06.", "The remaining notes are on the crystal's structure and ground state.", "r²SCAN can choose the wrong magnetic order, or give one to a crystal that really has none."], "caution": "Some of these results are doubtful; see the notes after them.", "values": {"electronic_permittivity": 2.22, "refractive_index": 1.49, "principal_refractive_indices": [1.474, 1.494, 1.502], "birefringence": 0.028, "reflectance_below_the_gap": 0.039, "electronic_polarisability_Å3_per_formula_unit": 7.89, "electronic_permittivity_tensor": [[2.22, 0.02, -0.01], [0.02, 2.19, 0.02], [-0.01, 0.02, 2.25]], "born_charges_e": [{"site": "Cu", "mean": 2.39, "tensor": [[2.43, 0.3, -0.03], [-0.22, 2.22, 0.14], [-0.03, 0.14, 2.52]]}, {"site": "Zr", "mean": 4.78, "tensor": [[4.76, -0.27, -0.06], [0.38, 4.76, -0.02], [-0.01, -0.02, 4.84]]}, {"site": "F1", "mean": -1.19, "tensor": [[-1.51, -0.33, -0.73], [-0.36, -0.82, -0.34], [-0.75, -0.31, -1.25]]}, {"site": "F2", "mean": -1.19, "tensor": [[-1.33, 0.47, 0.67], [0.45, -0.99, -0.45], [0.65, -0.47, -1.24]]}, {"site": "F3", "mean": -1.21, "tensor": [[-0.76, -0.15, 0.11], [-0.17, -1.67, 0.73], [0.12, 0.72, -1.19]]}]}, "structure": {"cell": {"a": 5.218, "b": 5.287, "c": 5.51, "alpha": 62.31, "beta": 89.77, "gamma": 62.03}, "sites": [["Cu", "1a", 0, 0, 0], ["Zr", "1f", 0.5, 0, 0.5], ["F", "2i", 0.1414, 0.1042, 0.2429], ["F", "2i", 0.2386, 0.1133, 0.7523], ["F", "2i", 0.3823, 0.4767, 0.2623]], "relaxed_in": "r²SCAN", "starting_structure": "a calculated one from the Materials Project"}, "ground_state": {"method": "r²SCAN", "program": "dft", "energy_above_hull_meV_per_atom": 44, "magnetic_order": "antiferromagnetic"}, "notes_on_the_results": {"notes": ["Where the gap without exact exchange is narrow or closed, as it is here, HSE06's electronic permittivity can be far off.", "The remaining notes are on the crystal's structure and ground state.", "The crystal's relaxation began in space group R-3 with 8 atoms in the primitive cell, and didn't keep that symmetry.", "Without a U, the gap in r²SCAN of a compound with moments on an open d shell can be several times too narrow."]}, "run_times": {"this_property": ["HSE06 single point (16 atoms, 40 k-points, spin-polarised): 63 s on 16 vCPUs (AMD EPYC).", "HSE06 DFPT permittivity and Born charges with their ground state (16 atoms, 40 k-points, spin-polarised): 16 min on 32 vCPUs (AMD EPYC).", "Together these used 8.8 vCPU-hours."]}}